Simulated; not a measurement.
{"material": "amorphous Ge₀.₇Ga₀.₃O₁.₈₅ on 4H-SiC", "family": "amorphous insulators on GaN and silicon carbide", "design": {"channel": "4H-SiC", "host": "Ge", "guest": "Ga", "share": 0.3, "nitrogen": 0}, "what": "one cell of amorphous Ge₀.₇Ga₀.₃O₁.₈₅", "formula": "Ga12Ge28O74", "method": "Quenched from the melt with the learned potential PET-MAD, which also gave the vibrations, and relaxed with its cell in r²SCAN (our DFT code). The gap with vibrations is from one snapshot, so its difference from the gap at rest is noisy. A gap is at Γ. It passes over one filled level for every 20 anions, and up to as many empty ones that are spread over fewer than ten atoms. The optical permittivity is from r²SCAN in VASP.", "check_against_measurements": {"summary": "Barriers for holes were compared with 18 photoemission values from three groups, mostly of simple oxides on GaN. A change of insulator within one group's values was 0.63 eV off, against 1.03 eV for predicting no change, but among the metal oxides alone it was hardly better than predicting no change. Barriers for electrons failed the same check (1.6 eV off, no better than no change), and oxynitrides, the interface's own dipole and the other properties are unchecked.", "properties": {"barrier for holes": {"bar": "missed, with an error in a change of 0.63 eV, where 0.5 was allowed and predicting no change gives 1.03", "least_change_taken_as_resolved": "0.65 eV"}}, "failed": {"barrier for electrons": "an error in a change of 1.63 eV, against a bar of 0.50 and 1.60 for predicting no change"}}, "known_limit": "Against 12 measured cases on GaN and SiC, ten of this method's conduction edges were within about 0.8 eV, as often high as low. MgO's was about 3 eV too low, and that of an oxide of Al and Ti 1.5 eV too high. So a change in the barrier for electrons between insulators was no better than predicting none.", "caveats": ["By our own rule, a cell is partly crystallised if its cations' strongest Bragg peak is over half a perfect crystal's. Glassy ones have 0.15 to 0.4 of it, and some lie between.", "The hybrid's gaps of these glasses can miss those of real films by about 2 eV either way. Silica's is 9.9 eV against a measured 8.9 (Afanas'ev and Stesmans, 2000), and MgO's barriers on GaN are 2.3 eV for holes and 0.1 for electrons, against a measured 1.2 and 2.8 (Supardan and colleagues, 2019)."], "quench_ps": 14.4, "partly_crystallised": false, "density_g_cm3": 3.496, "optical_permittivity_zz": 2.497, "gap_ev": {"r2scan": 3.175, "hse06": 4.347, "dielectric_dependent_pbe0": 6.662, "dielectric_dependent_pbe0_with_vibrations": 6.293}, "cations": {"Ga": {"anions_around": 4.25, "median_bond_angstrom": 1.857}, "Ge": {"anions_around": 4.071, "median_bond_angstrom": 1.753}}, "largest_force_left_ev_angstrom": 0.042, "structure_from_learned_potential": {"lattice_angstrom": [[12.422, 0.0, 0.0], [0.0, 12.422, 0.0], [0.0, 0.0, 12.422]], "sites_fractional": [["O", 0.3713, 0.8496, 0.4313], ["O", 0.0127, 0.1046, 0.1832], ["O", 0.6332, 0.868, 0.3012], ["O", 0.194, 0.6297, 0.7198], ["Ge", 0.0756, 0.6121, 0.998], ["Ge", 0.6998, 0.1388, 0.6939], ["Ga", 0.0923, 0.2359, 0.2025], ["Ge", 0.5794, 0.3552, 0.3635], ["O", 0.3879, 0.1674, 0.3946], ["O", 0.9957, 0.3055, 0.646], ["O", 0.3789, 0.9914, 0.573], ["Ge", 0.3659, 0.0561, 0.8621], ["O", 0.9389, 0.5125, 0.3019], ["O", 0.8742, 0.1887, 0.9777], ["O", 0.1854, 0.2485, 0.5134], ["Ge", 0.9853, 0.1662, 0.893], ["Ga", 0.7044, 0.568, 0.5335], ["O", 0.4167, 0.0004, 0.2885], ["O", 0.6203, 0.4819, 0.3249], ["Ga", 0.4559, 0.8539, 0.5604], ["O", 0.4414, 0.1439, 0.1114], ["Ge", 0.699, 0.1288, 0.3654], ["O", 0.2869, 0.2991, 0.9573], ["Ge", 0.7134, 0.9338, 0.5597], ["O", 0.4838, 0.3858, 0.0226], ["O", 0.4287, 0.5102, 0.198], ["Ge", 0.9325, 0.1816, 0.6416], ["O", 0.1937, 0.3855, 0.7267], ["O", 0.7649, 0.6509, 0.6366], ["O", 0.9318, 0.6626, 0.4725], ["O", 0.1757, 0.0766, 0.6528], ["O", 0.316, 0.3078, 0.1631], ["O", 0.142, 0.5004, 0.944], ["Ge", 0.3609, 0.7556, 0.3263], ["O", 0.3131, 0.9447, 0.7944], ["O", 0.4127, 0.7543, 0.6535], ["O", 0.571, 0.175, 0.647], ["O", 0.0498, 0.6991, 0.8945], ["O", 0.6388, 0.1882, 0.0376], ["Ge", 0.4021, 0.3803, 0.9083], ["Ge", 0.9065, 0.8423, 0.2585], ["Ge", 0.2652, 0.9702, 0.6633], ["O", 0.2036, 0.1412, 0.1491], ["Ge", 0.5205, 0.5758, 0.2807], ["O", 0.7172, 0.1999, 0.818], ["O", 0.0675, 0.0724, 0.9518], ["O", 0.9763, 0.7426, 0.679], ["O", 0.8174, 0.7307, 0.262], ["Ge", 0.1509, 0.7761, 0.1788], ["O", 0.2526, 0.3968, 0.396], ["Ge", 0.5161, 0.9123, 0.2306], ["Ge", 0.056, 0.3843, 0.7439], ["Ge", 0.4352, 0.3791, 0.1535], ["O", 0.4311, 0.6401, 0.3711], ["O", 0.3591, 0.148, 0.753], ["O", 0.9905, 0.5048, 0.7532], ["O", 0.7026, 0.0139, 0.9607], ["Ge", 0.8727, 0.7255, 0.5892], ["Ga", 0.3403, 0.013, 0.4212], ["O", 0.0713, 0.3249, 0.0948], ["Ge", 0.3126, 0.1911, 0.0691], ["Ge", 0.1226, 0.3562, 0.4272], ["O", 0.6621, 0.6698, 0.4297], ["Ga", 0.1422, 0.3611, 0.9781], ["O", 0.4898, 0.3168, 0.8175], ["O", 0.5448, 0.9461, 0.0995], ["O", 0.9932, 0.1157, 0.5314], ["Ge", 0.6786, 0.7343, 0.3103], ["O", 0.459, 0.3907, 0.4339], ["O", 0.4302, 0.7997, 0.2129], ["O", 0.9457, 0.1172, 0.7672], ["Ge", 0.7432, 0.1483, 0.9467], ["Ga", 0.3332, 0.2891, 0.4589], ["O", 0.0133, 0.7508, 0.2287], ["O", 0.5183, 0.3002, 0.2448], ["Ga", 0.0418, 0.6431, 0.7604], ["O", 0.0572, 0.2729, 0.3366], ["O", 0.4048, 0.3154, 0.6061], ["O", 0.5944, 0.48, 0.5827], ["O", 0.358, 0.5295, 0.6105], ["Ge", 0.461, 0.2325, 0.71], ["Ga", 0.2727, 0.7363, 0.6641], ["Ge", 0.1336, 0.1136, 0.5231], ["Ga", 0.115, 0.0362, 0.0834], ["Ga", 0.4644, 0.1475, 0.2616], ["Ge", 0.5749, 0.0581, 0.0214], ["O", 0.8195, 0.1472, 0.2924], ["O", 0.4993, 0.0532, 0.9002], ["O", 0.7127, 0.999, 0.6861], ["O", 0.8259, 0.8526, 0.5412], ["Ga", 0.2758, 0.5047, 0.7334], ["O", 0.0437, 0.4545, 0.4876], ["O", 0.1944, 0.0357, 0.4247], ["Ge", 0.9052, 0.0468, 0.2507], ["O", 0.169, 0.6712, 0.0902], ["O", 0.8633, 0.9386, 0.163], ["O", 0.5945, 0.8686, 0.5351], ["O", 0.726, 0.0411, 0.4679], ["O", 0.1489, 0.906, 0.1349], ["Ga", 0.9364, 0.6151, 0.2064], ["O", 0.9411, 0.9449, 0.3497], ["O", 0.2244, 0.7463, 0.295], ["O", 0.3609, 0.4988, 0.8531], ["O", 0.7974, 0.1985, 0.6113], ["Ge", 0.9259, 0.5237, 0.4419], ["O", 0.9557, 0.5862, 0.0691], ["O", 0.8054, 0.4714, 0.4854], ["Ge", 0.4621, 0.4505, 0.5693], ["O", 0.2852, 0.0851, 0.9725], ["O", 0.6077, 0.6619, 0.2116], ["O", 0.6628, 0.2586, 0.4159], ["O", 0.6006, 0.0888, 0.2757], ["O", 0.1987, 0.8536, 0.626], ["O", 0.0515, 0.2957, 0.8677]]}, "structure_after_r2scan": {"lattice_angstrom": [[12.387, 0.448, 0.192], [0.448, 12.558, 0.247], [0.192, 0.247, 12.404]], "sites_fractional": [["O", 0.37, 0.8469, 0.4326], ["O", 0.0217, 0.1013, 0.1864], ["O", 0.6292, 0.862, 0.2986], ["O", 0.1843, 0.6269, 0.7077], ["Ge", 0.086, 0.6188, 0.9998], ["Ge", 0.7017, 0.1263, 0.6909], ["Ga", 0.0867, 0.2327, 0.207], ["Ge", 0.5771, 0.3539, 0.3523], ["O", 0.3966, 0.1661, 0.4018], ["O", 0.9525, 0.3294, 0.6654], ["O", 0.3768, 0.9807, 0.5788], ["Ge", 0.3675, 0.0573, 0.8684], ["O", 0.9514, 0.5147, 0.3041], ["O", 0.8692, 0.1905, 0.9766], ["O", 0.1943, 0.2509, 0.519], ["Ge", 0.988, 0.1751, 0.8959], ["Ga", 0.7007, 0.5612, 0.5361], ["O", 0.4242, 0.0048, 0.2933], ["O", 0.621, 0.4769, 0.315], ["Ga", 0.4547, 0.8421, 0.5609], ["O", 0.4439, 0.1487, 0.115], ["Ge", 0.7017, 0.1288, 0.3615], ["O", 0.2831, 0.2964, 0.9562], ["Ge", 0.7074, 0.9296, 0.5561], ["O", 0.4691, 0.3981, 0.0152], ["O", 0.4308, 0.5184, 0.1899], ["Ge", 0.9277, 0.1969, 0.6478], ["O", 0.1753, 0.3835, 0.7088], ["O", 0.7565, 0.6418, 0.636], ["O", 0.9331, 0.652, 0.4783], ["O", 0.1769, 0.0774, 0.6622], ["O", 0.3092, 0.3181, 0.1606], ["O", 0.1525, 0.5007, 0.9547], ["Ge", 0.3595, 0.7585, 0.328], ["O", 0.3208, 0.9472, 0.8072], ["O", 0.4139, 0.7373, 0.6501], ["O", 0.5705, 0.1663, 0.6477], ["O", 0.0622, 0.7063, 0.8923], ["O", 0.6334, 0.1867, 0.029], ["Ge", 0.3948, 0.3758, 0.9026], ["Ge", 0.9043, 0.8433, 0.2585], ["Ge", 0.2669, 0.9663, 0.6777], ["O", 0.2095, 0.1447, 0.1578], ["Ge", 0.5229, 0.5768, 0.2689], ["O", 0.7208, 0.1882, 0.8105], ["O", 0.0786, 0.0836, 0.9543], ["O", 0.9557, 0.7435, 0.6818], ["O", 0.8208, 0.7324, 0.2611], ["Ge", 0.1555, 0.777, 0.1758], ["O", 0.2569, 0.3926, 0.388], ["Ge", 0.5129, 0.909, 0.2274], ["Ge", 0.0392, 0.3925, 0.7448], ["Ge", 0.4247, 0.3883, 0.1495], ["O", 0.4342, 0.6388, 0.3655], ["O", 0.3558, 0.1505, 0.7571], ["O", 0.9856, 0.5177, 0.7713], ["O", 0.7115, 0.0115, 0.9629], ["Ge", 0.8627, 0.7155, 0.5892], ["Ga", 0.3464, 0.0151, 0.4268], ["O", 0.0588, 0.3167, 0.0928], ["Ge", 0.3141, 0.1976, 0.0744], ["Ge", 0.1292, 0.3534, 0.4241], ["O", 0.6596, 0.6632, 0.4279], ["Ga", 0.1325, 0.3632, 0.9799], ["O", 0.4907, 0.2993, 0.8258], ["O", 0.5472, 0.9467, 0.0976], ["O", 0.0016, 0.1437, 0.5369], ["Ge", 0.6788, 0.7282, 0.3077], ["O", 0.4607, 0.3895, 0.4335], ["O", 0.4257, 0.8066, 0.2115], ["O", 0.957, 0.1278, 0.7706], ["Ge", 0.7454, 0.1444, 0.9435], ["Ga", 0.3412, 0.2898, 0.4638], ["O", 0.0171, 0.7527, 0.2259], ["O", 0.5111, 0.3045, 0.2403], ["Ga", 0.0369, 0.6515, 0.7637], ["O", 0.0632, 0.2742, 0.3411], ["O", 0.4054, 0.3186, 0.6113], ["O", 0.5887, 0.4798, 0.5846], ["O", 0.3453, 0.5278, 0.5915], ["Ge", 0.4607, 0.2282, 0.7149], ["Ga", 0.2735, 0.7278, 0.668], ["Ge", 0.1412, 0.1217, 0.5317], ["Ga", 0.1363, 0.0431, 0.0819], ["Ga", 0.47, 0.1496, 0.2638], ["Ge", 0.5784, 0.0582, 0.0183], ["O", 0.8254, 0.1477, 0.2925], ["O", 0.5029, 0.0548, 0.8991], ["O", 0.715, 0.9873, 0.6832], ["O", 0.8148, 0.8385, 0.5267], ["Ga", 0.26, 0.4934, 0.7119], ["O", 0.045, 0.4449, 0.4934], ["O", 0.1998, 0.0435, 0.4312], ["Ge", 0.9122, 0.0446, 0.2487], ["O", 0.1773, 0.6735, 0.0886], ["O", 0.8654, 0.9456, 0.1629], ["O", 0.588, 0.8754, 0.5333], ["O", 0.7237, 0.0391, 0.4668], ["O", 0.1573, 0.9056, 0.1275], ["Ga", 0.943, 0.621, 0.2094], ["O", 0.9424, 0.9375, 0.3485], ["O", 0.2254, 0.7466, 0.295], ["O", 0.3511, 0.4838, 0.8249], ["O", 0.7967, 0.1875, 0.6066], ["Ge", 0.9277, 0.5181, 0.444], ["O", 0.9648, 0.5973, 0.0715], ["O", 0.807, 0.4668, 0.4832], ["Ge", 0.4605, 0.4498, 0.5645], ["O", 0.2917, 0.0847, 0.9864], ["O", 0.6137, 0.6627, 0.207], ["O", 0.662, 0.2569, 0.4106], ["O", 0.6101, 0.0948, 0.2701], ["O", 0.1993, 0.8545, 0.6538], ["O", 0.0456, 0.305, 0.8707]]}, "run_times": ["r²SCAN and HSE06 on the channel's crystal in our DFT code (8 atoms): 8 s on 16 vCPUs (Intel Xeon).", "melt, quench and vibrations of the glass with PET-MAD, 6 runs (114 atoms): 1,743 to 1,894 s each on 4 vCPUs (AMD EPYC).", "r²SCAN relaxation of the glass in our DFT code, 6 runs (114 atoms): 150 to 1,273 s each on 16 vCPUs (Intel Xeon).", "levels of the glass in our DFT code, once with HSE06 and twice with dielectric-dependent PBE0, 6 runs (114 atoms): 797 to 2,028 s each on 16 vCPUs (AMD EPYC, Intel Xeon).", "melt and quench of the insulator on the channel with PET-MAD, 10 runs (294 atoms): 966 to 7,443 s each on 16 vCPUs (AMD EPYC, Intel Xeon).", "r²SCAN relaxation of the stack in our DFT code, 10 runs (390 atoms): 240 to 1,177 s each on 16 vCPUs (Intel Xeon)."]}